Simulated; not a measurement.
{"formula": "UTaB4", "space_group": "P6/mmm", "property": "Bader charges", "method": {"name": "r²SCAN, with Bader's analysis of the density", "program": "our DFT code", "known_error": "In our tests on over 100 crystals, our DFT code's and VASP's mean charges of an element differed by 0.01 e in the median, and by about 0.3 e at most, in perchlorates, where our DFT code's match a calculation with all the electrons."}, "notes": ["A Bader charge is not an oxidation state: in a salt it's usually smaller, and in an alloy it also counts how the atoms share the space.", "Our own script averages the atoms' charges, and gives any maximum of the density on a bond between two like atoms of a non-metal or metalloid to those atoms.", "Electrons between the atoms, as in an electride, count as an atom's unless the density has a maximum there.", "The values leave out spin–orbit coupling.", "The remaining notes are on the crystal's structure and ground state.", "A partly filled 5f shell has several states in r²SCAN, and a calculation can end in one that is up to 0.1 eV per atom above the lowest, with another gap and another ranking of the magnetic orders. In our tests, r²SCAN's volumes for metals with moments on uranium ran from 4% too small to 7% too large.", "DFT can miss strong correlation in the 5f bands of uranium, so the real states at the Fermi level may be quite different.", "r²SCAN can give a metal moments that are too large, or that the real one lacks, and can choose the wrong order."], "caution": "The crystal's structure or ground state is in some doubt; see the notes after the results.", "values": {"mean_charges_e": {"U": 1.17, "Ta": 1.59, "B": -0.69}, "mean_basin_volumes_Å3": {"U": 16.7, "Ta": 11.3, "B": 8.1}}, "structure": {"cell": {"a": 3.082, "c": 7.37}, "sites": [["U", "1a", 0, 0, 0], ["Ta", "1b", 0, 0, 0.5], ["B", "4h", "1/3", "2/3", 0.2738]], "relaxed_in": "r²SCAN", "starting_structure": "a calculated one, made by putting other elements into a structure from the Materials Project or the Crystallography Open Database and relaxing it with the learned potential PET-OMat"}, "ground_state": {"method": "r²SCAN", "program": "our DFT code", "energy_above_hull_meV_per_atom": 0, "magnetic_order": "antiferromagnetic", "kind_of_order_is_decided_in_this_method": false}, "notes_on_the_results": {"notes": ["The remaining notes are on the crystal's structure and ground state.", "The ground state's moments on uranium are the spins alone, without the orbital moments that spin–orbit coupling brings. The real moments on uranium, and their order, may be quite different, and in many such metals they vanish.", "The magnetic order is undecided, since the lowest states are too close to rank with confidence."]}, "run_times": {"this_property": ["Our DFT code, r²SCAN single point with Bader charges (12 atoms, 1,024 k-points, spin-polarised): 32 s on 16 vCPUs (Intel Xeon)."]}}